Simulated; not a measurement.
{"formula": "Ca2GaSbSe5", "space_group": "Cmc2_1", "property": "phonon spectrum", "method": {"name": "harmonic phonons by finite displacements in r²SCAN+rVV10", "program": "The DFT code for the forces and phonopy 4.13 for the dynamical matrices, with our own scripts for the force constants, their interpolation and the sums", "known_error": "In our tests of r²SCAN on insulators without moments, the highest optical frequency at Γ, without any longitudinal shift, was typically 1.3% from the measured one (91 crystals) and the entropy at 298 K 1.2% (62), with nine in ten within about 6 and 4%, but one soft polar mode was 30% too low. Those tests had phonopy's usual interpolation, and not this one, which hasn't been tested against measurement. It's least sure for the softest sound waves, which it can make too stiff or too soft, and so for the displacements, above all in layers, chains or molecules."}, "notes": ["The force constants are from frozen waves at 6 distinct wavevectors, on a superlattice that is at least 7 Å across.", "The LO–TO splitting is from Born charges and ε∞ found by perturbation theory with r²SCAN.", "The optical frequencies at Γ are without the shift of the longitudinal modes.", "On a superlattice under 10 Å across the displacements may be off by 5% or more, since it has few of the long waves on which they rest.", "The sums over the modes are given whether or not the crystal survives to each temperature, and leave out anharmonicity and thermal expansion.", "An instability between the calculated wavevectors could be missed, as could a weak one to a uniform strain.", "The Debye temperature is that of a Debye spectrum with the same mean frequency, and can lie far from the usual one, which rests on the sound waves.", "Wavevectors q are in the reciprocal axes of the conventional cell. After ≡ comes the shortest equivalent one.", "The values leave out spin–orbit coupling.", "The remaining notes are on the crystal's structure and ground state.", "Without spin–orbit coupling, a narrow gap in r²SCAN+rVV10 of a compound of Sb, Te, Hg or Tl can be too wide as well as too narrow."], "structure": {"cell": {"a": 3.979, "b": 17.992, "c": 12.521}, "sites": [["Ca", "4a", 0, 0.1117, 0], ["Ca", "4a", 0, 0.124, 0.3552], ["Ga", "4a", 0, 0.4458, 0.2534], ["Sb", "4a", 0, 0.2074, 0.6519], ["Se", "4a", 0, 0.0332, 0.6443], ["Se", "4a", 0, 0.2839, 0.9967], ["Se", "4a", 0, 0.3193, 0.3225], ["Se", "4a", 0, 0.3543, 0.6759], ["Se", "4a", 0, 0.4915, 0.9184]], "relaxed_in": "r²SCAN+rVV10", "starting_structure": "a calculated one from the Alexandria database"}, "values": {"has_imaginary_modes": false, "highest_frequency_cm-1": 295, "optical_frequencies_at_gamma_cm-1": [26, 49, 52, 57, 62, 65, 66, 69, 69, 74, 75, 75, 76, 81, 86, 91, 95, 97, 103, 108, 108, 113, 123, 128, 128, 132, 133, 140, 141, 143, 148, 153, 154, 159, 160, 161, 165, 177, 178, 184, 188, 192, 194, 199, 203, 218, 219, 240, 243, 282, 294], "highest_longitudinal_frequency_at_gamma_cm-1": 295, "frequencies_at_zone_boundary_cm-1": {"q = (0, 0, 1/2)": [25, 25, 34, 34, 48, 48, 52, 52, 64, 64, 71, 71, 76, 76, 77, 77, 87, 87, 94, 94, 97, 97, 104, 104, 120, 120, 134, 134, 136, 136, 137, 137, 147, 147, 155, 155, 161, 161, 170, 170, 182, 182, 189, 189, 196, 196, 204, 204, 218, 218, 242, 242, 292, 292], "q = (1, 0, 1/2) ≡ (0, 1, 1/2)": [28, 28, 47, 47, 47, 47, 54, 54, 67, 67, 68, 68, 76, 76, 80, 80, 88, 88, 93, 93, 95, 95, 101, 101, 122, 122, 126, 126, 133, 133, 138, 138, 141, 141, 159, 159, 161, 161, 170, 170, 181, 181, 189, 189, 199, 199, 210, 210, 218, 218, 246, 246, 290, 290], "q = (1, 0, 0) ≡ (0, 1, 0)": [29, 30, 35, 40, 40, 54, 55, 59, 61, 63, 68, 69, 72, 75, 81, 82, 86, 86, 89, 100, 100, 101, 102, 108, 117, 118, 124, 125, 135, 140, 140, 141, 143, 145, 147, 158, 161, 162, 167, 170, 177, 184, 185, 194, 195, 199, 210, 215, 218, 219, 249, 251, 282, 295], "q = (1/2, 1/2, 0)": [55, 57, 59, 61, 67, 69, 74, 74, 78, 82, 86, 86, 91, 91, 93, 97, 99, 105, 107, 109, 112, 113, 115, 116, 118, 121, 124, 127, 133, 135, 137, 141, 150, 150, 151, 156, 159, 160, 163, 165, 178, 181, 188, 190, 191, 195, 205, 214, 228, 228, 230, 233, 271, 276], "q = (1/2, 1/2, 1/2)": [56, 56, 61, 61, 67, 67, 77, 77, 81, 81, 85, 85, 90, 90, 94, 94, 104, 104, 108, 108, 111, 111, 113, 113, 120, 120, 126, 126, 136, 136, 137, 137, 150, 150, 156, 156, 160, 160, 164, 164, 179, 179, 188, 188, 194, 194, 210, 210, 228, 228, 230, 230, 273, 273]}, "dispersion_cm-1": {"(ζ, 0, 0)": {"ζ = 0": [0, 0, 0, 26, 49, 52, 62, 63, 65, 69, 69, 74, 74, 75, 75, 81, 86, 91, 95, 97, 102, 107, 107, 108, 113, 123, 128, 132, 132, 133, 140, 141, 143, 148, 153, 154, 159, 160, 165, 177, 178, 185, 188, 192, 194, 195, 199, 203, 218, 240, 243, 243, 282, 294], "ζ = 1/2*": [57, 57, 58, 65, 65, 68, 74, 78, 79, 82, 85, 88, 91, 91, 91, 96, 99, 105, 109, 110, 112, 113, 116, 116, 119, 120, 124, 125, 131, 134, 140, 141, 150, 150, 151, 156, 159, 160, 163, 166, 177, 181, 187, 190, 191, 195, 206, 213, 227, 229, 230, 232, 271, 276], "ζ = 1": [29, 30, 35, 40, 40, 54, 55, 59, 61, 63, 68, 69, 72, 75, 81, 82, 86, 86, 89, 100, 100, 101, 102, 108, 117, 118, 124, 125, 135, 140, 140, 141, 143, 145, 147, 158, 161, 162, 167, 170, 177, 184, 185, 194, 195, 199, 210, 215, 218, 219, 249, 251, 282, 295]}, "(0, ζ, 0)": {"ζ = 0": [0, 0, 0, 26, 49, 52, 57, 64, 66, 69, 69, 70, 74, 75, 76, 77, 81, 86, 92, 95, 99, 103, 107, 108, 114, 123, 128, 128, 133, 136, 141, 142, 143, 148, 154, 159, 160, 161, 164, 175, 177, 178, 188, 192, 193, 199, 203, 214, 218, 219, 243, 255, 282, 295], "ζ = 1/2*": [18, 21, 32, 36, 44, 49, 53, 60, 63, 67, 69, 69, 74, 75, 77, 84, 85, 88, 92, 94, 97, 102, 103, 112, 115, 120, 125, 128, 133, 140, 141, 143, 143, 146, 149, 159, 160, 162, 168, 172, 175, 181, 187, 193, 195, 199, 206, 214, 218, 219, 245, 254, 282, 295], "ζ = 1": [29, 30, 35, 40, 40, 54, 55, 59, 61, 63, 68, 69, 72, 75, 81, 82, 86, 86, 89, 100, 100, 101, 102, 108, 117, 118, 124, 125, 135, 140, 140, 141, 143, 145, 147, 158, 161, 162, 167, 170, 177, 184, 185, 194, 195, 199, 210, 215, 218, 219, 249, 251, 282, 295]}, "(0, 0, ζ)": {"ζ = 0": [0, 0, 0, 28, 49, 52, 57, 62, 65, 66, 69, 74, 75, 75, 76, 78, 81, 86, 91, 97, 99, 103, 107, 111, 113, 126, 128, 128, 132, 137, 140, 141, 143, 149, 153, 156, 160, 161, 165, 176, 178, 185, 188, 191, 194, 198, 203, 205, 218, 219, 240, 244, 290, 294], "ζ = 1/4*": [13, 18, 25, 31, 45, 49, 58, 59, 63, 67, 68, 74, 74, 76, 76, 81, 81, 88, 90, 96, 98, 100, 105, 109, 116, 123, 130, 131, 133, 137, 139, 141, 143, 149, 153, 156, 160, 161, 166, 174, 179, 184, 189, 190, 194, 198, 204, 205, 218, 219, 241, 243, 291, 294], "ζ = 1/2": [25, 25, 34, 34, 48, 48, 52, 52, 64, 64, 71, 71, 76, 76, 77, 77, 87, 87, 94, 94, 97, 97, 104, 104, 120, 120, 134, 134, 136, 136, 137, 137, 147, 147, 155, 155, 161, 161, 170, 170, 182, 182, 189, 189, 196, 196, 204, 204, 218, 218, 242, 242, 292, 292]}}, "density_of_states": {"bin_width_cm-1": 20, "percent_of_modes": [0, 2, 7, 10, 15, 12, 12, 10, 9, 9, 3, 6, 1, 2, 2]}, "mean_frequency_cm-1": 135, "mean_frequency_by_element_cm-1": {"Ca": 139, "Ga": 178, "Sb": 109, "Se": 129}, "debye_temperature_of_the_mean_frequency_K": 258, "widest_gap_cm-1": 16, "branch_groups": [{"branches": 52, "range_cm-1": [0, 255], "kinetic_energy_percent": {"Se": 56, "Ca": 23, "Sb": 12}}, {"branches": 2, "range_cm-1": [271, 295], "kinetic_energy_percent": {"Ga": 57, "Se": 40}}], "zero_point_energy_meV_per_atom": 25.0, "vibrational_free_energy_meV_per_atom": {"50 K": 24, "100 K": 19, "200 K": -5, "298 K": -40, "600 K": -191, "1000 K": -452}, "vibrational_entropy_J_per_K_mol_atoms": {"50 K": 5.2, "100 K": 15.1, "200 K": 29.5, "298 K": 38.9, "600 K": 55.9, "1000 K": 68.6}, "isochoric_heat_capacity_J_per_K_mol_atoms": {"50 K": 9.9, "100 K": 18.2, "200 K": 22.8, "298 K": 23.9, "600 K": 24.7, "1000 K": 24.9}, "isochoric_specific_heat_at_298_K_J_per_g_K": 0.323, "mean_on_site_force_constant_N_per_m": {"Ca": 50, "Ga": 158, "Sb": 106, "Se": 92}, "rms_displacement_along_one_axis_at_298_K_Å": {"Ca": 0.126, "Ga": 0.101, "Sb": 0.104, "Se": 0.106}, "rms_displacement_along_one_axis_at_0_K_Å": {"Ca": 0.059, "Ga": 0.044, "Sb": 0.041, "Se": 0.045}, "rms_displacement_by_axis_at_298_K_Å": {"Ca": {"a": 0.103, "b": 0.141, "c": 0.132}, "Ga": {"a": 0.094, "b": 0.108, "c": 0.101}, "Sb": {"a": 0.094, "b": 0.101, "c": 0.116}, "Se": {"a": 0.099, "b": 0.112, "c": 0.107}}}, "ground_state": {"method": "r²SCAN+rVV10", "program": "dft", "energy_above_hull_meV_per_atom": 43, "magnetic_order": "none"}, "notes_on_the_results": {"notes": ["For the interpolation, each force constant, apart from the dipoles' part, which is summed by Ewald's method, is shared among its pair's periodic images, with weights that fall as the seventh power of their distance, and the shares are then adjusted to meet Born and Huang's conditions of rotational invariance and zero stress. That leaves the modes at the superlattice's own wavevectors as they were calculated.", "The zone's boundary is listed only where a wave doubles the cell. The softest mode there has 61% of its kinetic energy on Se, 19% on Sb and 10% on Ga, and moves the atoms mostly along b. Se moves furthest.", "The dispersion's lines are in the reciprocal axes of the conventional cell, and run from Γ up to the wave that doubles the primitive cell. A point with * is interpolated, which is least sure for the lowest branches, and can make a real mode imaginary, or an imaginary one real. At ζ = 0 the longitudinal modes have their shift for that direction. On a superlattice under 10 Å across, a low mode with * can be off by half or more, as one was in our test of HfVGe."]}, "run_times": {"this_property": ["r²SCAN+rVV10 single point, 145 runs: from 16 s (18 atoms, 80 k-points) to 2.7 min (36 atoms, 40 k-points) on 16 vCPUs, summing to 1.9 h.", "r²SCAN DFPT permittivity and Born charges with their ground state (18 atoms, 81 k-points, further k-points of its own for the field's response): 1.7 min on 16 vCPUs (AMD EPYC).", "phonopy, phonon spectrum and thermal properties from given force constants (18 atoms): 4 s on 4 vCPUs (AMD EPYC).", "phonopy, phonon spectrum and thermal properties from given force constants (18 atoms): 32 s on 1 vCPU (Intel Xeon).", "phonopy, phonon density of states from given force constants (18 atoms): 9 s on 1 vCPU (Intel Xeon).", "phonopy, phonon dispersion from given force constants (18 atoms): 1 s on 1 vCPU (Intel Xeon).", "Together these used 31 vCPU-hours."]}}